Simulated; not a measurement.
{"material": "amorphous Ti₄₄La₂₂Si₂₀Hf₁₄ oxide", "nominal_atomic_percent": {"Hf": 4.84, "La": 7.61, "O": 65.4, "Si": 6.92, "Ti": 15.22}, "how_its_cells_were_made": "The learned potential PET-MAD-S 1.6 cooled 6 melts of about 102 atoms (starting temperature 3000 to 3800 K) at 66 to 84 K/ps, with its pressure corrected to DFT's, to 45% of their starting temperature, and then to 300 K in a few ps. VASP, in r²SCAN+rVV10 without spin, then relaxed each glass's atoms and volume at 0 K. Springs kept the hot anions from pairing. So fast a quench leaves more disorder than a real glass has, and the composition may really crystallise or unmix.", "cell": "Number 5 of 6. One cell's values scatter about the glass's.", "atoms_in_the_cell": {"Hf": 5, "La": 8, "O": 68, "Si": 7, "Ti": 16}, "structure": {"method": "A learned potential's quench, last relaxed in r²SCAN+rVV10 by our DFT code.", "cubic_cell_side_angstrom": 11.038, "positions_angstrom": {"Hf": [[9.27, 8.17, 7.44], [3.3, 2.59, 3.52], [7.0, 9.4, 2.34], [5.35, 1.61, 6.23], [8.98, 7.79, 0.35]], "La": [[5.91, 5.98, 10.78], [7.71, 4.64, 6.78], [3.43, 10.16, 3.53], [4.9, 6.06, 3.5], [8.65, 1.42, 4.85], [8.72, 1.12, 1.17], [1.44, 10.05, 10.53], [2.06, 3.03, 10.47]], "O": [[4.21, 6.88, 1.24], [2.42, 5.52, 8.38], [6.54, 4.32, 8.8], [4.85, 6.64, 8.41], [6.05, 10.9, 10.27], [8.3, 5.87, 10.75], [0.37, 4.5, 3.78], [3.29, 7.77, 4.09], [9.45, 6.43, 5.96], [3.61, 9.7, 9.2], [9.28, 2.71, 7.75], [1.95, 7.64, 10.24], [3.05, 4.68, 3.16], [5.42, 8.67, 6.97], [3.68, 5.61, 6.2], [6.96, 6.11, 4.78], [1.06, 6.58, 5.18], [1.43, 6.76, 2.53], [5.73, 1.77, 8.53], [0.14, 4.5, 9.56], [10.48, 9.55, 6.6], [0.92, 8.87, 3.86], [8.64, 0.63, 9.62], [0.61, 0.9, 0.67], [11.0, 1.74, 9.2], [10.69, 8.87, 0.96], [3.64, 0.97, 10.45], [9.09, 8.6, 9.54], [3.8, 1.29, 1.98], [7.12, 7.6, 1.37], [6.12, 4.79, 1.66], [1.75, 2.92, 1.97], [8.89, 8.49, 3.07], [1.4, 10.42, 8.12], [10.86, 7.09, 8.2], [7.73, 0.16, 3.01], [6.36, 8.36, 9.62], [1.99, 5.26, 0.5], [0.13, 1.04, 6.34], [9.39, 3.91, 5.05], [7.74, 9.73, 7.79], [6.94, 2.73, 5.78], [5.25, 3.28, 3.46], [10.62, 6.56, 10.88], [10.15, 2.26, 2.99], [2.79, 7.9, 7.24], [4.29, 3.69, 9.98], [4.52, 3.39, 7.25], [2.5, 9.12, 1.39], [1.87, 0.92, 3.63], [5.26, 10.21, 1.74], [10.48, 4.35, 1.41], [10.41, 10.94, 2.83], [7.89, 3.19, 2.8], [9.01, 3.02, 10.47], [4.32, 1.12, 4.66], [2.07, 10.19, 5.83], [6.28, 2.08, 1.19], [7.44, 6.99, 7.67], [2.05, 2.65, 8.05], [0.6, 4.21, 6.71], [4.31, 0.09, 7.25], [2.61, 3.13, 5.34], [9.27, 5.95, 3.21], [5.99, 8.97, 4.12], [8.27, 8.61, 5.57], [6.77, 0.18, 5.79], [8.13, 9.84, 0.57]], "Si": [[5.27, 3.33, 8.76], [3.44, 6.49, 7.55], [6.08, 7.74, 8.15], [0.69, 10.54, 6.63], [9.36, 2.02, 9.23], [1.71, 7.46, 4.01], [6.35, 3.33, 2.29]], "Ti": [[9.56, 4.13, 3.14], [2.74, 4.02, 6.81], [0.3, 2.48, 7.51], [10.9, 5.21, 5.4], [5.0, 0.74, 0.86], [9.81, 4.8, 10.82], [8.43, 7.02, 4.43], [0.82, 6.32, 9.43], [1.48, 4.8, 2.2], [0.64, 1.38, 2.42], [7.66, 9.95, 9.59], [2.53, 7.34, 0.95], [6.66, 9.43, 5.79], [4.68, 0.21, 9.16], [3.08, 9.68, 7.42], [10.55, 9.2, 2.72]]}}, "density": {"method": "The volume that VASP's r²SCAN+rVV10 gave after the learned potential's quench.", "known_error": "It was 4% from the measured density (root mean square) in 45 oxide glasses and dense films.", "g_per_cm3": 5.01}, "thermal_conductivity": {"method": "Calculated by the harmonic theory of Allen and Feldman, in r²SCAN+rVV10 without spin, by our plane-wave PAW DFT code. That relaxed the cell's atoms again at its volume, to 0.003 eV/Å, and found its force constants by perturbation theory, at 500 eV and Γ. They were interpolated to 4×4×4 wavevectors, with the long-ranged forces of the Born charges. A mode's diffusivity sums its couplings to the others by the heat flux, and we gave that sum's delta function a Gaussian's standard deviation of 1.1 meV, which is four spacings of the lower half of the modes. The modes have Bose–Einstein statistics, and the structure is frozen at every temperature. Anharmonicity, the long free paths of sound waves, any electrons' heat and a film's interfaces are left out.", "known_error": "It usually reads low, and it failed its check on films. For about 55 bulk oxide glasses at room temperature, it gave a median 0.8 of the measured value, and 0.65 to 1.1 for eight in ten. About a quarter of those were measured as diffusivities, which we multiplied by our own heat capacities. For 19 oxide and nitride films the median was 0.8 too, but that range was 0.5 to 1.6, and it predicted the changes between one laboratory's films no better than assuming none. In–Zn and In–Ga–Zn oxides read 0.45 to 0.75, and no oxide of Hf or Zr could be checked. Other temperatures are nearly unchecked, and the cold values can be much lower still, as Si₃N₄'s was at 100 K.", "at_300_k_w_per_m_k": 0.76, "along_x_y_and_z_at_300_k_w_per_m_k": [0.722, 0.875, 0.684], "by_temperature_w_per_m_k": {"100 K": 0.369, "150 K": 0.513, "200 K": 0.621, "250 K": 0.701, "300 K": 0.76, "400 K": 0.838, "500 K": 0.884, "600 K": 0.912}}, "dielectric_response": {"method": "Perturbation theory in r²SCAN+rVV10 by our DFT code, on a shifted 2×2×2 mesh, with the ions' part from the harmonic modes at Γ. One soft mode can dominate that part in a cell.", "known_error": "These weren't themselves checked against measurements. In 356 oxide cells both constants were a median 2% above those of a method in VASP, whose static constant erred by about 25% against measured oxides. That one was 1.6 to 1.8 times too high for five of nine films with much La or Zr, and only 0.4 to 0.6 of the four highest measured constants, those of Nb₂O₅, SrTa₂O₆, LaLuO₃ and a bismuth borate.", "electronic_dielectric_constant": 4.16, "static_dielectric_constant": 18.2, "mean_born_charges_e": {"Hf": 5.13, "La": 4.34, "O": -2.33, "Si": 3.54, "Ti": 4.59}}, "run_times": ["r²SCAN+rVV10 relaxation, perturbation theory with a field and Allen–Feldman sums in our DFT code (104 atoms): 703 s on 16 vCPUs (AMD EPYC)."]}